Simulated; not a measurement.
{"formula": "Ba2ZnGa3", "space_group": "Fmmm", "property": "relaxed structure and formation energy", "method": {"name": "r²SCAN", "program": "dft", "known_error": "On alloys and other crystals with few anions or none in our tests, it missed measured formation enthalpies by 0.05 eV per atom and volumes by 1.5% on average. Its competing phases and elements may have used any of our builds. Put on one zero, their energies agreed within 0.13 meV per atom in nine of ten, but about one magnetic run in fifty ended in another state."}, "notes": ["A learned potential took the relaxation's first steps, and DFT finished it. No distortion of lower symmetry was looked for, except any that an order of spins or orbitals brings, so the crystal may be unstable against one.", "The hull is built from a list of measured and predicted phases of these elements, in the same method. Most of those were relaxed by a learned potential and then loosely by DFT, which in a few left the potential's cell as it was.", "The states at the Fermi level are averaged over about 0.1 eV.", "A label such as Ba1 counts that element's sites, in the structure's order.", "The formation energy is relative to bcc Ba, hcp Zn and α-Ga."], "structure": {"cell": {"a": 8.83, "b": 10.214, "c": 15.279}, "sites": [["Ba", "8f", 0.25, 0.25, 0.25], ["Ba", "8h", 0, 0.247, 0], ["Zn", "8i", 0, 0, 0.167], ["Ga", "8i", 0, 0, 0.3339], ["Ga", "16n", 0.2477, 0, 0.4172]], "relaxed_in": "r²SCAN", "before_relaxation": {"source": "a calculated one from the Alexandria database", "space_group": "Fmmm", "cell": {"a": 8.979, "b": 10.209, "c": 15.436}, "sites": [["Ba", "8f", 0.25, 0.25, 0.25], ["Ba", "8h", 0, 0.2463, 0], ["Zn", "8i", 0, 0, 0.1667], ["Ga", "8i", 0, 0, 0.3342], ["Ga", "16n", 0.2469, 0, 0.417]]}}, "values": {"formation_energy_eV_per_atom": -0.47, "energy_above_hull_meV_per_atom": 27, "cohesive_energy_eV_per_atom": 2.81, "band_gap_eV": 0.0, "states_at_fermi_level_per_eV_per_atom": 0.63, "unenhanced_sommerfeld_coefficient_mJ_per_K2_per_mol_of_atoms": 1.48, "density_g_per_cm3": 5.29, "volume_Å3_per_atom": 28.71, "magnetic_order": "none", "dimensions_of_bonding": 3, "is_polar": false, "nearest_neighbours_Å": {"Ga–Ga": 2.53, "Zn–Ga": 2.55, "Ba–Zn": 3.59}, "neighbours": {"Ba1": "4 Zn at 3.61 Å, 8 Ga at 3.61 Å and 6 Ba (4 at 4.41 and 2 at 4.42 Å)", "Ba2": "2 Zn at 3.59 Å, 10 Ga (4 at 3.60, 4 at 3.61 and 2 at 3.62 Å) and 6 Ba (4 at 4.41 and 2 at 4.42 Å)", "Zn": "3 Ga (1 at 2.55 and 2 at 2.57 Å) and 6 Ba (2 at 3.59 and 4 at 3.61 Å)", "Ga1": "2 Ga at 2.53 Å, 1 Zn at 2.55 Å and 6 Ba (4 at 3.61 and 2 at 3.62 Å)", "Ga2": "2 Ga at 2.53 Å, 1 Zn at 2.57 Å and 6 Ba (2 at 3.60 and 4 at 3.61 Å)"}, "lowest_mixture_of_other_formulas": [{"formula": "BaGa2", "space_group": "P6/mmm", "share_of_atoms": 0.525, "formation_energy_eV_per_atom": -0.577, "structure_is_from": "the Materials Project"}, {"formula": "Ba5Ga6", "space_group": "P6_3/mcm", "share_of_atoms": 0.275, "formation_energy_eV_per_atom": -0.515, "structure_is_from": "the Materials Project"}, {"formula": "BaZn5", "space_group": "Cmcm", "share_of_atoms": 0.2, "formation_energy_eV_per_atom": -0.26, "structure_is_from": "the Materials Project"}], "energy_above_that_mixture_meV_per_atom": 27}, "notes_on_the_results": {"notes": ["Another structure of this formula, one built by analogy with a form of Ca₂ZnGa₃, in space group Cm, lies 15 meV per atom above the crystal.", "No moments survive from a start with parallel spins."]}, "run_times": {"relaxation_and_ground_state": ["The learned potential PET-MAD, first guess at the structure, which DFT may not use (12 atoms): 9 s on 4 vCPUs (AMD EPYC).", "r²SCAN single point, 3 runs (12 atoms): from 14 s (96 k-points, light settings) to 32 s (32 k-points, spin-polarised) on 4 vCPUs (Intel Xeon), summing to 73 s.", "r²SCAN single point (12 atoms, 288 k-points): 8 s on 16 vCPUs (AMD EPYC).", "r²SCAN relaxation (12 atoms, 128 k-points, 6 steps): 15 s on 16 vCPUs (AMD EPYC).", "r²SCAN single point with band energies (12 atoms, 147 k-points, bands at 137 k-points): 24 s on 16 vCPUs (Intel Xeon).", "Together these used 18 vCPU-minutes."]}}